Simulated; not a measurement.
{"formula": "K5I4Cl", "space_group": "Immm", "property": "relaxed structure and formation energy", "method": {"name": "r²SCAN+rVV10", "program": "our DFT code"}, "notes": ["A learned potential took the relaxation's first steps, and DFT finished it. No distortion of lower symmetry was looked for, except any that an order of spins or orbitals brings, so the crystal may be unstable against one.", "The values with spin–orbit coupling rest on a further run, with no atom moved. All the others leave it out. In our tests on six compounds, our DFT code and VASP differed by 0.01 eV per atom on average in the coupling's effect on the formation energy.", "The hull is built from a list of measured and predicted phases of these elements, in the same method. Most of those were relaxed by a learned potential and then loosely by DFT, which in a few left the potential's cell as it was.", "A label such as K1 counts that element's sites, in the structure's order.", "The formation energy is relative to bcc K, solid I₂ and Cl₂ molecules.", "Our list of phases has no other structure of this formula, so none was compared.", "The gap of a halide in r²SCAN+rVV10 is typically 25 to 35% too narrow, by our tests.", "With spin–orbit coupling a gap in r²SCAN+rVV10 is usually too narrow, so it needn't be nearer the real one than the gap without."], "values": {"formation_energy_eV_per_atom": -1.795, "energy_above_hull_meV_per_atom": 17, "cohesive_energy_eV_per_atom": 2.97, "band_gap_eV": 4.5, "gap_is_direct": true, "least_direct_gap_eV": 4.5, "density_g_per_cm3": 3.04, "volume_Å3_per_atom": 40.4, "magnetic_order": "none", "formation_energy_with_spin_orbit_eV_per_atom": -1.784, "band_gap_with_spin_orbit_eV": 4.22, "least_direct_gap_with_spin_orbit_eV": 4.22, "dimensions_of_bonding": 3, "is_polar": false, "nearest_neighbours_Å": {"K–Cl": 3.2, "K–I": 3.42}, "neighbours": {"K1": "4 I at 3.42 Å and 2 Cl at 3.45 Å [KI₄Cl₂ octahedron]", "K2": "6 I (2 at 3.46, 2 at 3.48 and 2 at 3.49 Å) [KI₆ octahedron]", "K3": "2 Cl at 3.20 Å and 4 I (2 at 3.46 and 2 at 3.54 Å) [KCl₂I₄ octahedron, angles 86 to 98°]", "I1": "6 K (2 at 3.42, 2 at 3.46 and 2 at 3.49 Å)", "I2": "6 K (2 at 3.46, 2 at 3.48 and 2 at 3.54 Å)", "Cl": "6 K (4 at 3.20 and 2 at 3.45 Å)"}, "lowest_mixture_of_other_formulas": [{"formula": "KI", "space_group": "Fm-3m", "share_of_atoms": 0.8, "formation_energy_eV_per_atom": -1.693, "structure_is_from": "the Materials Project"}, {"formula": "KCl", "space_group": "Fm-3m", "share_of_atoms": 0.2, "formation_energy_eV_per_atom": -2.288, "structure_is_from": "the Materials Project"}], "energy_above_that_mixture_meV_per_atom": 17}, "structure": {"cell": {"a": 4.819, "b": 6.893, "c": 24.328}, "sites": [["K", "2a", 0, 0, 0], ["K", "4i", 0, 0, 0.2035], ["K", "4i", 0, 0, 0.4132], ["I", "4j", 0.5, 0, 0.0999], ["I", "4j", 0.5, 0, 0.3068], ["Cl", "2d", 0.5, 0, 0.5]], "relaxed_in": "r²SCAN+rVV10", "before_relaxation": {"source": "a calculated one from the Alexandria database", "space_group": "Immm", "cell": {"a": 4.873, "b": 7.06, "c": 25.167}, "sites": [["K", "2a", 0, 0, 0], ["K", "4i", 0, 0, 0.2018], ["K", "4i", 0, 0, 0.4128], ["I", "4j", 0.5, 0, 0.099], ["I", "4j", 0.5, 0, 0.3053], ["Cl", "2d", 0.5, 0, 0.5]]}}, "notes_on_the_results": {"notes": ["The relaxed crystal is itself among the listed phases, one from Alexandria.", "No moments survive from a start with parallel spins.", "The band gap is direct, at Γ."], "on_the_method": {"known_error": "On compounds with a large volume per atom in our tests, it missed measured formation enthalpies by 0.06 eV per atom and volumes by 1.7% on average. Its competing phases and elements may have used any of our builds. Put on one zero, their energies agreed within 0.13 meV per atom in nine of ten, but about one magnetic run in fifty ended in another state."}}, "run_times": {"relaxation_and_ground_state": ["The learned potential PET-MAD, first guess at the structure, which DFT may not use (10 atoms): 12 s on 4 vCPUs (AMD EPYC).", "Our DFT code, r²SCAN+rVV10 single point, 2 runs (10 atoms): 9 s (15 k-points) and 13 s (25 k-points, spin-polarised) on 4 vCPUs (Intel Xeon).", "Our DFT code, r²SCAN+rVV10 relaxation (10 atoms, 25 k-points, 5 steps): 22 s on 4 vCPUs (Intel Xeon).", "Our DFT code, r²SCAN+rVV10 relaxation (10 atoms, 96 k-points, 2 steps): 9 s on 16 vCPUs (Intel Xeon).", "Our DFT code, r²SCAN+rVV10 single point with band energies (10 atoms, 25 k-points, bands at 59 k-points): 14 s on 16 vCPUs (Intel Xeon).", "Our DFT code, r²SCAN+rVV10 single point with band energies (10 atoms, 25 k-points, bands at 4 k-points): 9 s on 4 vCPUs (Intel Xeon).", "Our DFT code, r²SCAN+rVV10+SOC single point with band energies, 2 runs (10 atoms, 15 k-points): 6 s (with a search for the band edges over many further k-points) and 19 s (bands at 8 k-points) on 16 vCPUs.", "Together these used 17 vCPU-minutes."]}}